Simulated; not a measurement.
{"formula": "MnHC2O3", "space_group": "P2_1/c", "property": "lattice thermal conductivity", "of": {"temperature_K": 600}, "method": {"name": "the phonons' Boltzmann equation with three-phonon, four-phonon and isotope scattering but none by spins, and wave-like tunnelling between branches, on forces from r²SCAN", "program": "The DFT code, phono3py 4.13 and FourPhonon 1.3, with our own scripts for the force constants", "known_error": "In our tests near 300 K, some in PBEsol, crystals that were too anharmonic for this method or had imaginary modes came out at 0.3 to 4 times the measured value."}, "notes": ["An element's sites are numbered in the order in which the structure lists them.", "Wavevectors q are in the reciprocal axes of the conventional cell.", "The remaining notes are on the crystal's structure and ground state.", "r²SCAN can choose the wrong magnetic order, or give one to a crystal that really has none."], "caution": "Some of these results are doubtful; see the notes after them.", "values": {"conductivity_W_per_m_K": null}, "structure": {"cell": {"a": 3.365, "b": 10.214, "c": 8.686, "beta": 102.14}, "sites": [["Mn", "4e", 0.2025, 0.1159, 0.4202], ["H", "4e", 0.1407, 0.6422, 0.8314], ["C", "4e", 0.3517, 0.082, 0.9451], ["C", "4e", 0.4439, 0.5491, 0.3935], ["O", "4e", 0.1691, 0.1794, 0.8774], ["O", "4e", 0.2198, 0.5971, 0.9316], ["O", "4e", 0.3791, 0.6092, 0.2641]], "relaxed_in": "r²SCAN", "starting_structure": "a measured one from the Crystallography Open Database"}, "ground_state": {"method": "r²SCAN", "program": "dft", "energy_above_hull_meV_per_atom": 245, "magnetic_order": "antiferromagnetic"}, "notes_on_the_results": {"notes": ["The conductivity isn't settled, since the calculation gives its phonons a mean width of 16.2% of their frequencies, counting none as over 100%, which is too wide for the method, whose limit is 8%. That width may be the method's error, since the crystal has stiff bonds, with phonons up to 3630 cm⁻¹, and where such bonds swing, as in a molecular ion, this method can overstate four-phonon scattering. Without four-phonon scattering, whose calculated rates are unsure once they are so high, the mean width would be 5.2%. The fitted force constants give no imaginary phonon.", "The solution itself came to 1.50 W/(m K), as a mean over directions. That and the figures below may be far off, and count as no values. In our tests, crystals that were too anharmonic mostly came out at 0.4 to 0.9 times their measured conductivities, but CuI at 4 times. The force constants were fitted to the forces in 36 randomly displaced supercells, with Born charges found by perturbation theory with PBEsol+U, on the crystal as relaxed in that, with a U of 3.9 eV on Mn.", "By direction, the solution came to 1.10 W/(m K) along a, 1.43 along b and 1.79 along c, and its principal values are 0.98, 1.43 and 2.08. The lowest lies 19° from a.", "The forces are those of the antiferromagnetic state that was calculated, at 0 K. Its spins then have less symmetry than the crystal, so the fit averages the force constants over their domains, and misses the harmonic forces by 0.4%. Heat that the spins carry is left out, and so is their scattering of phonons. That scattering would lower the lattice's part, above all where the spins are disordered. In our test at 300 K, MnF₂, MnO and MnTe, and NiO and Fe₂O₃ with a U, came out at 0.7 to 1.4 times their measured conductivities, but Cr₂O₃ at 3.4 times.", "The heat capacity is 3.12 MJ/(m³ K). In displacements as large as classical thermal motion's, the cubic forces are 21% of the harmonic ones. The strongest bonds set that figure, which says little of a loosely held atom. Over all the modes, most of which carry little heat, the phonons' widths are on average 16.2% of their frequencies, and would be 5.2% without four-phonon scattering. Four-phonon collisions make 32% of the scattering of those that carry the heat.", "Half of the heat is carried by phonons below 52 cm⁻¹, and nine tenths below 187, in a spectrum that reaches 3630 and whose widest gap runs from 1805 to 3599. Half is carried by free paths of over 5.1 nm, in modes that hold 0.59% of the heat capacity. Half is carried by phonons that are faster than 2.7 km/s, and half by those that live longer than 1.6 ps. These medians follow whichever modes still carry the heat, so more scattering can raise them. Those figures are of the mean over directions. In the worst one, half of the heat is carried by modes that hold 0.94% of the heat capacity, and the carriers' velocities have a median component that way of 1.8 km/s, and their lifetimes a median of 0.88 ps. In the best, those are 0.15%, 2.8 km/s and 2.4 ps.", "By frequency, in steps of 50 cm⁻¹ from zero, the shares of the heat are 49, 31, 7, 4, 1, 1, 2 and 3%, with 3% above 400. By branch, counted from the lowest at each wavevector, the first 6 carry 18, 29, 10, 11, 10 and 1%, and the other 78 together 20%.", "These are the 8 modes with the largest shares of the heat on this mesh of 165 wavevectors, each with its number of equivalent wavevectors, its frequency, speed and lifetime, and their joint share: branch 2 at q = (1/11, 0, −1/5), ×2, 28 cm⁻¹, 4.6 km/s, 8.4 ps, 7.5%; branch 4 at q = (0, 0, 1/5), ×2, 47 cm⁻¹, 5.7 km/s, 4.6 ps, 5.4%; branch 2 at q = (0, 0, 1/5), ×2, 23 cm⁻¹, 2.9 km/s, 16 ps, 5.2%; branch 5 at q = (0, 1/3, 0), ×2, 69 cm⁻¹, 5.4 km/s, 1.7 ps, 3.1%; branch 2 at q = (1/11, 0, 0), ×2, 24 cm⁻¹, 2.7 km/s, 8.5 ps, 2.8%; branch 2 at q = (0, 1/3, 0), ×2, 31 cm⁻¹, 2.6 km/s, 6.2 ps, 2.7%; branch 3 at q = (1/11, 0, 0), ×2, 48 cm⁻¹, 5.0 km/s, 2.2 ps, 2.5%; branch 1 at q = (1/11, 0, 0), ×2, 22 cm⁻¹, 4.0 km/s, 3.5 ps, 2.5%. The modes nearest Γ also stand for the longer waves that the mesh misses, so their shares, and those of the lowest frequencies, depend on the mesh. The four-phonon rates are sampled at random, so the lifetime and share of a mode that is scattered mostly that way can be far off.", "It would be 29% higher without four-phonon scattering, the same with one isotope of each element, and 1% lower by relaxation times, which treat every collision as resisting the flow. Tunnelling between modes gives 55% of it, or 0.83 W/(m K), which is left out of the shares of the heat above. Our own correction for the longest sound waves, which phono3py's mesh samples poorly, gives 8% of the conductivity. In grains of 100 nm, whose walls scatter every phonon, it is 1.43 W/(m K), or 95% as much. That includes 0.83 W/(m K) of tunnelling, which was calculated again with the walls' scattering added to the modes' widths. Of the heat in those grains, tunnelling aside, half is carried below 59 cm⁻¹ and nine tenths below 218, and the lowest three branches carry 55%. With tunnelling, the conductivity within such a grain is 1.06 W/(m K) along a, 1.40 along b and 1.66 along c. Tunnelling isn't calculated again for the mean values without four-phonon scattering and with one isotope of each element, but is held at 0.83 W/(m K).", "By the fitted force constants, the lowest optical mode at Γ is 49 cm⁻¹, moving the atoms mostly along a, with 71% of its kinetic energy on Mn and 25% on O (19% on O2); and the lowest mode of the waves that double the cell, at q = (0, 0, 1/2), is 31 cm⁻¹, moving the atoms mostly along a, with 59% of its kinetic energy on Mn and 34% on O (16% on O2 and 12% on O3). Under 40 cm⁻¹ the fit can be off by tens of cm⁻¹, and can hide a weak instability. A mode can be low because its atoms are heavy, so these shares needn't show which atom is held most loosely.", "At 600 K its phonons are strongly damped. Heat then also shifts their frequencies, which is left out, and can change the value by a third or more. The widths and the four-phonon share may be too high, and the conductivity too low, since the crystal has stiff bonds, with phonons up to 3630 cm⁻¹, and where such bonds swing, as in a molecular ion, this method can overstate four-phonon scattering. Hydrogen's zero-point motion is large, and its effect on the force constants is left out. In our test, r²SCAN gave LiH 1.5 times its measured conductivity, and NaH 3 times a pressed pellet's.", "A separate calculation of its harmonic spectrum, by frozen waves, found no imaginary mode at its own wavevectors.", "The remaining notes are on the crystal's structure and ground state.", "Without a U, the gap in r²SCAN of a compound with moments on an open d shell can be several times too narrow."]}, "run_times": {"this_property": ["Drawing of randomly displaced supercells: 4 s on 4 vCPUs (AMD EPYC).", "r²SCAN single point, 40 runs (spin-polarised): from 31 s (168 atoms, 4 k-points) to 3.8 min (280 atoms, 2×2×2 k-mesh) on 16 vCPUs (AMD EPYC), summing to 60 min.", "PBEsol+U single point, 2 runs (56 atoms, spin-polarised): 11 s (18 k-points) and 32 s (90 k-points) on 16 vCPUs (AMD EPYC).", "PBEsol+U relaxation (56 atoms, 18 k-points, spin-polarised, 8 steps): 30 s on 16 vCPUs (AMD EPYC).", "PBEsol+U single point with band energies, 2 runs (56 atoms, 90 k-points, spin-polarised): 43 s (bands at 14 k-points) and 71 s (bands at 77 k-points) on 16 vCPUs (AMD EPYC).", "PBEsol+U DFPT permittivity and Born charges with their ground state (56 atoms, 32 k-points, further k-points of its own for the field's response, spin-polarised): 1.9 min on 16 vCPUs (AMD EPYC).", "phono3py and FourPhonon, phonon Boltzmann transport with three-phonon scattering and randomly sampled four-phonon processes, after a fit of force constants to given forces (28 atoms, 165 three-phonon q-points): 5.6 min on 16 vCPUs (Intel Xeon).", "Together these used 19 vCPU-hours."]}}